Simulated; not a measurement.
{"formula": "Rh2SbTe2", "space_group": "P6_3/mmc", "property": "relaxed structure and formation energy", "method": {"name": "r²SCAN+rVV10", "program": "dft", "known_error": "On layered crystals in our tests, it missed measured formation enthalpies by 0.08 eV per atom and volumes by 1.9% on average. Its competing phases and elements may have used any of our builds. Put on one zero, their energies agreed within 0.13 meV per atom in nine of ten, but about one magnetic run in fifty ended in another state."}, "notes": ["A learned potential took the relaxation's first steps, and DFT finished it. No distortion of lower symmetry was looked for, except any that an order of spins or orbitals brings, so the crystal may be unstable against one.", "The values with spin–orbit coupling rest on a further run, with no atom moved. All the others leave it out.", "The hull is built from a list of measured and predicted phases of these elements, in the same method. Most of those were relaxed by a learned potential and then loosely by DFT, which in a few left the potential's cell as it was.", "In our tests the cohesive energies of 22 transition metals missed by 0.4 eV per atom on average, and a compound carries its elements' errors in proportion.", "The states at the Fermi level are averaged over about 0.1 eV.", "The formation energy is relative to fcc Rh, rhombohedral Sb and trigonal Te.", "Our list of phases has no other structure of this formula, so none was compared."], "values": {"formation_energy_eV_per_atom": -0.458, "energy_above_hull_meV_per_atom": 46, "cohesive_energy_eV_per_atom": 4.35, "band_gap_eV": 0.0, "states_at_fermi_level_per_eV_per_atom": 0.4, "unenhanced_sommerfeld_coefficient_mJ_per_K2_per_mol_of_atoms": 0.93, "density_g_per_cm3": 8.76, "volume_Å3_per_atom": 22.09, "magnetic_order": "none", "formation_energy_with_spin_orbit_eV_per_atom": -0.454, "band_gap_with_spin_orbit_eV": 0.0, "states_at_fermi_level_with_spin_orbit_per_eV_per_atom": 0.38, "dimensions_of_bonding": 2, "is_polar": false, "nearest_neighbours_Å": {"Rh–Te": 2.66, "Rh–Sb": 2.67}, "neighbours": {"Rh": "3 Te at 2.66 Å, 3 Sb at 2.67 Å and 1 Rh at 2.80 Å", "Sb": "6 Rh at 2.67 Å [distorted trigonal prism]", "Te": "3 Rh at 2.66 Å"}, "shortest_distances_of_other_pairs_Å": {"Sb–Sb": 3.94}, "lowest_mixture_of_other_formulas": [{"formula": "RhSbTe", "space_group": "P2_13", "share_of_atoms": 0.6, "formation_energy_eV_per_atom": -0.57, "structure_is_from": "the Materials Project"}, {"formula": "RhTe", "space_group": "P2_1/c", "share_of_atoms": 0.4, "formation_energy_eV_per_atom": -0.406, "structure_is_by_analogy": true}], "energy_above_that_mixture_meV_per_atom": 46}, "structure": {"cell": {"a": 3.94, "c": 16.426}, "sites": [["Rh", "4e", 0, 0, 0.1648], ["Sb", "2c", "1/3", "2/3", 0.25], ["Te", "4f", "1/3", "2/3", 0.5813]], "relaxed_in": "r²SCAN+rVV10", "before_relaxation": {"source": "a calculated one from the Alexandria database", "space_group": "P6_3/mmc", "cell": {"a": 3.98, "c": 16.639}, "sites": [["Rh", "4e", 0, 0, 0.1647], ["Sb", "2c", "1/3", "2/3", 0.25], ["Te", "4f", "1/3", "2/3", 0.5823]]}}, "notes_on_the_results": {"notes": ["Through its 3 Te, Rh shares corners with 6 Rh (Rh–Te–Rh 96°). That count leaves out Sb.", "The strongest bonds, judged by their lengths, form layers, and the shortest contact between those is Te–Te at 3.51 Å.", "No lower state came from starting with parallel or opposed spins."]}, "run_times": {"relaxation_and_ground_state": ["The learned potential PET-MAD, first guess at the structure, which DFT may not use (10 atoms): 10 s on 4 vCPUs (Intel Xeon).", "r²SCAN+rVV10 single point, 8 runs (10 atoms): from 11 s (243 k-points, light settings) to 27 s (243 k-points, spin-polarised, light settings) on 4 vCPUs (AMD EPYC), summing to 2.4 min.", "r²SCAN+rVV10 single point, 3 runs (spin-polarised, light settings): from 9 s (10 atoms, 243 k-points) to 18 s (20 atoms, 150 k-points) on 16 vCPUs (AMD EPYC), summing to 44 s.", "r²SCAN+rVV10 relaxation, 2 runs (10 atoms): 9 s (507 k-points, 3 steps) and 12 s (300 k-points, 7 steps) on 16 vCPUs (AMD EPYC).", "r²SCAN+rVV10 single point with band energies (10 atoms, 300 k-points, bands at 114 k-points): 12 s on 16 vCPUs (AMD EPYC).", "r²SCAN+rVV10 single point with density of states (10 atoms, 128 k-points, 1,024-point k-mesh for the density of states): 6 s on 16 vCPUs (AMD EPYC).", "r²SCAN+rVV10+SOC single point with density of states (10 atoms, 128 k-points, 1,024-point k-mesh for the density of states): 28 s on 16 vCPUs (AMD EPYC).", "Together these used 40 vCPU-minutes."]}}